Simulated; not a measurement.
{"formula": "K6GaAs3", "space_group": "P2_1/m", "property": "refractive index and optical absorption", "method": {"name": "r²SCAN+rVV10 by independent particles, moved to HSE06's gap, without excitons, local fields, phonons or spin–orbit coupling", "program": "dft", "known_error": "In our tests on 54 crystals with direct gaps over 1.2 eV, it missed the refractive index measured below the gap by 3% on average, while Abbe numbers were about a quarter too high, and absorption near the edge was often only half the measured."}, "notes": ["The onsets share the error of HSE06's gap. In our tests on 150 semiconductors to which it gave 1 to 4 eV, HSE06 missed the measured gap by 0.3 eV on average, and was up to about 1 eV too narrow in ionic ones."], "caution": "The crystal's structure or ground state is in some doubt; see the notes after the results.", "values": {"refractive_index_at_long_wavelengths": 2.55, "electronic_permittivity": 6.51, "refractive_index_at_589_nm": 2.97, "refractive_index_at_589_nm_by_polarisation": {"along b": 2.62, "at 37° from c": 3.1, "at 48° from a": 3.19}, "birefringence_at_long_wavelengths": 0.475, "birefringence_at_589_nm": 0.576, "abbe_number": null, "onset_of_direct_absorption_at_1_per_μm_eV": 1.27, "onset_above_band_gap_eV": 0.28, "onset_of_direct_absorption_at_10_per_μm_eV": 1.97, "direct_absorption_at_589_nm_per_μm": 13, "efficiency_of_an_ideal_solar_cell_0.5_μm_thick_by_direct_absorption_percent": 24.3}, "structure": {"cell": {"a": 9.707, "b": 5.663, "c": 11.258, "beta": 100.75}, "sites": [["K", "2e", 0.0391, 0.25, 0.0756], ["K", "2e", 0.0563, 0.25, 0.4601], ["K", "2e", 0.365, 0.25, 0.9794], ["K", "2e", 0.3813, 0.25, 0.3271], ["K", "2e", 0.4109, 0.25, 0.6309], ["K", "2e", 0.7556, 0.25, 0.221], ["Ga", "2e", 0.8221, 0.25, 0.7202], ["As", "2e", 0.072, 0.25, 0.7749], ["As", "2e", 0.674, 0.25, 0.8758], ["As", "2e", 0.7123, 0.25, 0.5096]], "relaxed_in": "r²SCAN+rVV10", "starting_structure": "a guess, made by putting other elements into another crystal's structure, and relaxing or resizing it with learned potentials"}, "ground_state": {"method": "r²SCAN+rVV10", "program": "dft", "energy_above_hull_meV_per_atom": 0, "magnetic_order": "none"}, "notes_on_the_results": {"notes": ["Every transition is moved up by 0.27 eV, which makes the least direct gap 1.09 eV, as in HSE06. The band gap in HSE06 is 1.00 eV, and without phonons nothing is absorbed between the two.", "The transition across r²SCAN+rVV10's least direct gap, at Γ, is forbidden or nearly so: its Kane energy 2|p|²/m is under 0.01 eV. The first transition at that point whose mean Kane energy is 1 eV or more lies 0.09 eV higher.", "Some polarisation reaches 1 per μm at 1.18 eV, and at 1.90 eV all of them do, a spread of 0.71 eV. The first polarisation lies at 34° from a and the last along b, 90° apart.", "Up to 8 eV, the mean ε₂, smoothed by 0.1 eV, has peaks of 6.6 at 3.0 eV and 9.7 at 4.4 eV.", "Light of 589 nm lies above the direct gap, so the index there is the real part of a complex one, which we haven't tested and which can change fast with the wavelength. The mean index doesn't rise from 656 nm to 486, where it is 3.00 and 2.74, so it has no Abbe number.", "Sunlight (AM1.5G) offers 48.3 mA/cm² above the band gap of 1.00 eV, of which a film 500 nm thick on a mirror, with no reflection at its front, absorbs 37.6 by direct transitions. With only the radiative loss of a perfect absorber with that gap, a film's efficiency would be 24.3%.", "The remaining notes are on the crystal's structure and ground state.", "At its size, the gap in r²SCAN+rVV10 is typically 20 to 40% too narrow, by our tests, and can be under half the real one."]}, "run_times": {"this_property": ["HSE06 single point with band energies (20 atoms, 30 k-points, bands at 6 k-points): 38 s on 32 vCPUs (Intel Xeon).", "r²SCAN+rVV10 single point with independent-particle optics (20 atoms, 60 k-points, 30-point k-mesh for the optics, 218 bands, k·p interpolation between the k-points): 51 s on 16 vCPUs (Intel Xeon).", "r²SCAN+rVV10 single point with independent-particle optics (20 atoms, 60 k-points, 1 k-point for the optics, 32 empty bands): 38 s on 16 vCPUs (Intel Xeon).", "Together these used 44 vCPU-minutes."]}}